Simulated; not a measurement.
{"formula": "SrPt(PO4)2", "space_group": "C2/c", "property": "refractive index and optical absorption", "method": {"name": "r²SCAN by independent particles, moved to HSE06's gap, without excitons, local fields, phonons or spin–orbit coupling", "program": "dft", "known_error": "In our tests on 54 crystals with direct gaps over 1.2 eV, it missed the refractive index measured below the gap by 3% on average, while Abbe numbers were about a quarter too high, and absorption near the edge was often only half the measured."}, "notes": ["If p, d or f levels of Pt form a band edge, spin–orbit coupling mixes them, which can brighten a weak or forbidden transition, though not one that parity forbids, and can shrink the spread between polarisations.", "If this gap lies between the filled and the empty d levels of Pt, excitations within that shell can absorb light far below it.", "The onsets share the error of HSE06's gap. We have no test on such crystals, and in our tests on nine compounds of Pd, Pt or Ir without moments, none an oxide, fluoride or chloride, HSE06 missed the measured gap by 0.3 eV on average, either way.", "The remaining notes are on the crystal's structure and ground state.", "In our tests on compounds of Rh, Ir, Pd, Pt or Au with oxygen or a halogen, the gap in r²SCAN was typically 30 to 50% narrower than HSE06's, which may itself be too wide."], "values": {"refractive_index_at_long_wavelengths": 1.86, "electronic_permittivity": 3.45, "refractive_index_at_589_nm": 1.9, "refractive_index_at_589_nm_by_polarisation": {"at 24° from c": 1.85, "along b": 1.92, "at 49° from a": 1.94}, "birefringence_at_long_wavelengths": 0.074, "birefringence_at_589_nm": 0.084, "abbe_number": 27, "onset_of_direct_absorption_at_1_per_μm_eV": 3.92, "onset_above_band_gap_eV": 0.47, "onset_of_direct_absorption_at_10_per_μm_eV": 4.89, "direct_absorption_at_589_nm_per_μm": 0, "efficiency_of_an_ideal_solar_cell_0.5_μm_thick_by_direct_absorption_percent": 0.1}, "structure": {"cell": {"a": 16.495, "b": 5.166, "c": 7.994, "beta": 115.53}, "sites": [["Sr", "4e", 0, 0.6855, 0.25], ["Pt", "4c", 0.25, 0.25, 0], ["P", "8f", 0.1463, 0.2407, 0.2633], ["O", "8f", 0.0545, 0.2783, 0.1058], ["O", "8f", 0.1429, 0.0224, 0.8594], ["O", "8f", 0.1594, 0.4621, 0.4072], ["O", "8f", 0.2289, 0.2368, 0.2246]], "relaxed_in": "r²SCAN", "starting_structure": "a guess, made by putting other elements into another crystal's structure, and relaxing or resizing it with learned potentials"}, "ground_state": {"method": "r²SCAN", "program": "dft", "energy_above_hull_meV_per_atom": 0, "magnetic_order": "none"}, "notes_on_the_results": {"notes": ["Every transition is moved up by 1.38 eV, which makes the least direct gap 3.77 eV, as in HSE06. The band gap in HSE06 is 3.45 eV, and without phonons nothing is absorbed between the two.", "The transition across r²SCAN's least direct gap, at Γ, is forbidden or nearly so: its Kane energy 2|p|²/m is under 0.01 eV. The first transition at that point whose mean Kane energy is 1 eV or more lies 1.75 eV higher.", "Some polarisation reaches 1 per μm at 3.88 eV, and at 4.59 eV all of them do, a spread of 0.71 eV. The first polarisation lies along b and the last at 15° from a, 90° apart.", "Up to 11 eV, the mean ε₂, smoothed, has peaks of 3.7 at 5.7 eV and 3.5 at 6.8 eV.", "Spin–orbit coupling, which is left out, widens the band gap by 0.10 eV, but hardly changes the least direct one."]}, "run_times": {"this_property": ["HSE06 single point with band energies (24 atoms, 36 k-points, bands at 3 k-points): 33 s on 16 vCPUs (AMD EPYC).", "r²SCAN single point with independent-particle optics, 2 runs (24 atoms, 60 k-points): 32 s (1 k-point for the optics, 54 empty bands) and 23 min (88 empty bands) on 4 vCPUs (AMD EPYC).", "Together these used 1.7 vCPU-hours."]}}